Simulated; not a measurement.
{"formula": "CuSbS2", "space_group": "Pnma", "property": "self-trapping of a carrier as a small polaron", "of": {"carrier": "hole"}, "method": {"name": "r²SCAN+rVV10 supercell at one k-point, searched from several distortions in PBEsol, with the carrier's self-interaction avoided by taking its energy from an orbital of the distorted, neutral cell and its forces from a run with a twentieth of it", "program": "VASP 6.6.1, with our DFT code for the permittivities", "known_error": "In 34 cases in oxides and halides, of which only three were free holes, it agreed with measurement on whether a carrier traps itself."}, "notes": ["A starting distortion around a single atom was calculated for Cu, S and Sb.", "The values leave out spin–orbit coupling.", "The remaining notes are on the crystal's structure and ground state.", "r²SCAN+rVV10 puts Cu's and Ag's filled d levels too high, so such a compound's gap is typically 0.6 to 1.1 eV too narrow, and can close."], "caution": "The crystal's structure or ground state is in some doubt; see the notes after the results.", "structure": {"cell": {"a": 6.045, "b": 3.772, "c": 14.41}, "sites": [["Cu", "4c", 0.2458, 0.25, 0.1736], ["Sb", "4c", 0.2738, 0.25, 0.9364], ["S", "4c", 0.1216, 0.25, 0.3224], ["S", "4c", 0.378, 0.25, 0.5986]], "relaxed_in": "r²SCAN+rVV10", "starting_structure": "a measured one from the Crystallography Open Database"}, "values": {"trapping_energy_eV": 0.0}, "ground_state": {"method": "r²SCAN+rVV10", "program": "our DFT code", "energy_above_hull_meV_per_atom": 2, "magnetic_order": "none"}, "notes_on_the_results": {"notes": ["The supercell has 64 atoms, and its images lie 9.7 Å apart. In that cell, at one mean-value k-point, away from Γ, VASP relaxed seven starting distortions with PBEsol, in which none bound the hole, and then the likeliest of them with r²SCAN+rVV10. In r²SCAN+rVV10, at that k-point, the undistorted cell's highest filled orbital is 55% on Cu, 38% on S and 7% on Sb, counting only what lies within spheres about the atoms.", "No self-trapped hole was found. From the likeliest starting structure it spread too far to count as localised in both functionals, even when the forces that it exerts on the atoms were artificially increased. So the trapping energy is given as 0. A large polaron, wider than the cell, isn't ruled out.", "The remaining notes are on the crystal's structure and ground state.", "Learned potentials relaxed some other structures of this formula and put them higher, and DFT didn't calculate them, so one may still be lower."]}, "run_times": {"this_property": ["Our DFT code, r²SCAN single point, 2 runs (16 atoms): 13 s (30 k-points) and 25 s (120 k-points) on 4 vCPUs (Intel Xeon).", "Our DFT code, r²SCAN single point with band energies (16 atoms, 30 k-points, bands at 56 k-points): 8 s on 16 vCPUs (AMD EPYC).", "Our DFT code, r²SCAN single point with band energies, 4 runs (16 atoms, 30 k-points): from 12 s (bands at 15 k-points) to 23 s (bands at 29 k-points) on 4 vCPUs, summing to 74 s.", "Our DFT code, r²SCAN DFPT Γ-point phonons, permittivity and Born charges with their ground state (16 atoms, 80 k-points, further k-points of its own for the field's response): 1.9 min on 16 vCPUs (AMD EPYC)."]}}